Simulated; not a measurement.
{"property": "migration barrier of a dopant or an impurity", "host": "NiSi", "host_structure": "orthorhombic", "guest": "Cr", "defect": "Cr on a site of Ni, paired with a vacancy of Ni", "definition": "The highest point of the lowest path that was found on which the guest can travel without end in at least one direction, counted from the defect's lowest form (a form is a relaxed local minimum). As for diffusion in equilibrium, the path needn't pass through that form, though a guest that starts there has to get out of it first. Only paths on which the vacancy stays within 4.3 Å of the guest's site count, so the path has any way that the vacancy needs round the guest as well as their exchange. At most one host atom may be on a site of another element, and it has to stay near the guest. It leaves out the energy to form the vacancy.", "method": "Plane-wave PAW DFT in our DFT code, on the host's r²SCAN lattice, with the supercell fixed and all atoms free. Forms were relaxed from many starts and joined by climbing-image elastic bands, in r²SCAN at 420 eV, in 96 sites with 2×2×2 k-points. In all it took 39 relaxations and 62 bands in r²SCAN. r²SCAN's barrier is from single points on the deciding structures, at 520 eV with 4×4×4 k-points. The moments were free, from one start in which none was reversed. There is no zero-point, thermal, spin–orbit or added dispersion term.", "known_errors": "r²SCAN missed 10 measured activation energies of solutes in Cu and Al by 0.23 eV on average (at worst 0.56 too low). No other host was checked. The search can miss a lower form or path. A second one, with other random starts and twice the effort, moved 3 of 97 barriers by over 0.1 eV. VASP, on the same structures, came within 0.02 eV of 18 r²SCAN barriers of closed-shell defects in hosts with a gap, on average, and 0.11 at worst.", "migration_barrier_eV": {"r2SCAN": 2.4}, "r2SCAN_barrier_is_for_travel": "along [0 1 0]", "highest_hop_in_which_the_guest_moves": {"top_over_the_lowest_form_eV": {"r2SCAN": 1.79}, "top_over_its_own_lower_end_in_r2SCAN_as_relaxed_eV": 1.67}, "directions": {"about": "These are r²SCAN's as relaxed, and those by extent count from form A. Directions and planes are in the conventional cell, and stand for their equivalents, which together may span more dimensions than one path does. All but the lowest had a lighter search, and so are upper bounds.", "r2SCAN_barriers_by_extent_of_travel_eV": {"along [0 1 0]": 2.4, "in all three dimensions": 2.51}}, "path": {"about": "Structures and energies here are r²SCAN's as relaxed, before the final single points, and energies count from form A. A letter stands for all of a form's copies by symmetry, and a hop may be taken either way. Up to five of the lowest forms are listed, with those on the path. Other atoms than those named may lie well off their sites.", "forms": {"A": {"r2SCAN_energy_eV": 0.0, "is": "Cr on a site of Ni, with a site of Ni empty 4.1 Å from its own. Nearest to the guest are 6 Si at 2.32 to 2.47 Å and 4 Ni at 2.60 to 2.71 Å."}, "B": {"r2SCAN_energy_eV": 0.01, "is": "Cr on a site of Ni, with a site of Ni empty 4.3 Å from its own. Nearest to the guest are 6 Si at 2.32 to 2.48 Å and 4 Ni at 2.59 to 2.74 Å."}, "C": {"r2SCAN_energy_eV": 0.04, "is": "Cr on a site of Ni, with a site of Ni empty 3.9 Å from its own. Nearest to the guest are 6 Si at 2.32 to 2.45 Å and 4 Ni at 2.61 to 2.78 Å."}, "D": {"r2SCAN_energy_eV": 0.05, "is": "Cr on a site of Ni, with a site of Ni empty 4.1 Å from its own. Nearest to the guest are 6 Si at 2.31 to 2.43 Å and 4 Ni at 2.59 to 2.73 Å."}, "E": {"r2SCAN_energy_eV": 0.05, "is": "Cr on a site of Ni, with a site of Ni empty 4.2 Å from its own. Nearest to the guest are 6 Si at 2.32 to 2.46 Å and 4 Ni at 2.63 to 2.78 Å."}, "F": {"r2SCAN_energy_eV": 0.11, "is": "Cr on a site of Ni, with a site of Ni empty 2.7 Å from its own. Nearest to the guest are 6 Si at 2.32 to 2.43 Å and 3 Ni at 2.64 to 2.70 Å."}, "G": {"r2SCAN_energy_eV": 1.89, "is": "Cr on a site of Ni, with a site of Ni empty 2.7 Å from its own. Nearest to the guest are 6 Si at 2.36 to 2.49 Å, 2 Ni at 2.71 to 2.80 Å and 1 Si at 2.73 Å."}}, "hops": [{"hop": 1, "between": ["F", "A"], "largest_moves": "Ni by 2.7 Å", "r2SCAN_energies_along_it_eV": [0.11, 0.59, 1.61, 2.33, 2.1, 1.72, 0.83, 0.27, 0.0]}, {"hop": 2, "between": ["F", "G"], "largest_moves": "Ni by 2.0 Å", "r2SCAN_energies_along_it_eV": [0.11, 0.29, 0.82, 1.54, 2.16, 2.4, 2.24, 1.99, 1.89], "is_the_highest": true}, {"hop": 3, "between": ["F", "F"], "largest_moves": "Cr by 2.5 Å", "r2SCAN_energies_along_it_eV": [0.11, 0.42, 1.22, 1.78, 1.46, 0.83, 0.29, 0.11]}], "a_sequence_of_hops_that_repeats": [1, 2, 2, 3, 1], "at_the_highest_saddle": "Nearest to the guest are 6 Si at 2.37 to 2.48 Å, 3 Ni at 2.68 to 2.87 Å and 1 Si at 2.88 Å."}, "r2SCAN_as_relaxed_by_sites_in_the_supercell_eV": {"96": 2.4}, "structures": {"about": "The cells are the host's r²SCAN ones. The atoms are those within 4.5 Å of the guest, in Å from it, as r²SCAN relaxed them. The saddle needn't lie beside the lowest form.", "space_group": "Pnma (62)", "conventional_cell_ang": [[5.101, 0.0, 0.0], [0.0, 3.352, 0.0], [0.0, 0.0, 5.566]], "supercell_ang": [[0.0, 0.0, -11.131], [0.0, -10.057, -5.566], [-10.202, 0.0, -5.566]], "lowest_form": ["Cr 0.00 0.00 0.00", "Si -1.76 -0.03 -1.50", "Si -1.00 1.63 1.39", "Si -0.99 -1.67 1.37", "Si 0.81 -0.02 2.26", "Si 1.61 -1.75 -0.53", "Si 1.63 1.70 -0.71", "Ni 2.51 0.01 0.69", "Ni -0.15 1.70 -2.08", "Ni -2.62 -0.03 0.71", "Ni -0.11 -1.76 -2.06", "Ni -0.04 3.26 0.07", "Ni -0.05 -3.33 0.08", "Si 0.86 0.00 -3.22", "Si 3.40 0.08 -1.53", "Ni -0.12 1.66 3.59", "Ni -0.12 -1.72 3.56", "Si -3.56 1.66 -0.52", "Si -3.57 -1.71 -0.53", "Ni 2.45 -1.64 -2.72", "Si -1.74 3.33 -1.44", "Si -1.73 -3.37 -1.44", "Ni 2.41 1.64 2.87", "Ni 2.42 -1.70 2.85", "Si 0.83 3.32 2.27", "Ni -2.69 1.66 -2.73", "Si 0.85 -3.40 2.29", "Ni -2.69 -1.72 -2.74", "Ni 2.51 3.31 0.75", "Ni -2.67 1.65 2.88", "Ni -2.67 -1.71 2.87", "Ni -2.60 3.32 0.76", "Ni 2.52 -3.42 0.76", "Ni -2.60 -3.37 0.75", "Si -1.69 -0.03 4.13"], "highest_saddle": ["Cr 0.00 0.00 0.00", "Si 1.57 -1.71 -0.46", "Si -2.01 0.03 -1.27", "Si 1.60 1.71 -0.46", "Si -0.98 1.61 1.49", "Si -0.98 -1.62 1.50", "Si 0.82 0.00 2.34", "Ni 2.55 0.00 0.85", "Ni -2.62 -0.01 0.90", "Ni -0.59 -0.69 -2.72", "Si 1.26 0.22 -2.57", "Ni -0.02 3.25 0.24", "Ni -0.02 -3.29 0.28", "Si 3.49 0.01 -1.34", "Si -1.64 -3.26 -1.32", "Si -1.64 3.27 -1.34", "Ni 2.50 -1.73 -2.57", "Si -3.57 -1.74 -0.37", "Si -3.58 1.73 -0.35", "Ni -0.11 1.66 3.70", "Ni -0.11 -1.66 3.72", "Ni 2.63 1.89 -2.56", "Ni -2.78 1.72 -2.56", "Ni -2.78 -1.75 -2.59", "Ni 2.41 1.67 3.02", "Ni 2.41 -1.68 3.03", "Si -0.92 1.64 -3.82", "Si 0.82 3.37 2.47", "Si 0.84 -3.38 2.48", "Ni 2.52 3.35 0.94", "Ni 2.51 -3.38 0.93", "Ni -2.55 -3.36 0.91", "Ni -2.56 3.37 0.90", "Ni -2.65 1.68 3.02", "Ni -2.64 -1.68 3.03"]}, "warnings_in_any_run_including_those_set_aside": {"cutoff_below_recommended": "The cutoff of 420 eV is below the recommended 500 eV.", "neb_electronic_states": "The barrier may be based on energies from two different electronic states.", "neb_end_point": "The last end point is roughly 0.006 eV above its minimum, with a residual force of 0.0665 eV/Å, so the barrier from this end point is underestimated."}, "run_times": ["a stretch of the search, which is many r²SCAN relaxations and elastic bands, in our DFT code, 10 runs (95 atoms): 2,432 to 7,396 s each on 16 vCPUs (AMD EPYC).", "r²SCAN single point, at the higher cutoff and on the finer mesh, in our DFT code, 9 runs (95 atoms): 410 to 519 s each on 16 vCPUs (AMD EPYC)."]}